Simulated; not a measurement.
{"property": "core-level binding energies and their shifts (XPS)", "surface": "bare C54-TiSi₂(001)", "species": "MoCl5 (molybdenum pentachloride), adsorbed whole. 4 of its Cl are each bonded to 1 Ti of the surface; its Mo is bonded to 2 Si and 2 Ti of the surface.", "structure_from": "r²SCAN+rVV10 in our DFT code relaxed it, after a search with a learned potential. It's the lowest structure found in which the adsorbate stays whole, but the search also met a lower product of a reaction. In that functional it lies at -7.48 eV from the clean slab and the free adsorbate.", "series": ["Core levels after adsorption of compounds of Mo on bare C54-TiSi₂(001), changing the ligands", "Core levels after adsorption of the compounds MCl5 on bare C54-TiSi₂(001), changing the central atom M", "Core levels after adsorption of MoCl5 on bare silicides and aluminides, changing the compound"], "slab": "The slab was cut from the bulk crystal, with 4 atomic layers. The lowest 2 are held at the bulk's places. Here its cell has 32 Ti, 64 Si, Mo and 5 Cl in all, on 1.57 nm², which makes 0.64 of the added species per nm². This four-layer slab takes a slight (2×1) distortion, which is calculated and not a measured one. The clean face is metastable, as a rearranged form of a slab of 96 atoms lies about 1.1 eV lower in r²SCAN+rVV10.", "definition": "A binding energy is the energy that takes one electron out of that atom's core shell, with the other electrons relaxed and the nuclei held, as in the main line of an X-ray photoelectron spectrum (XPS). It counts from the Fermi level. For a shift from a gas, the clean face's work function is added. A shift is this line less the other, so that a positive one is a higher binding energy. Its initial-state part is the change in the depth of the shell's Kohn–Sham level without a hole, and its final-state part is the rest, which is negative where the hole is better screened. Satellites, multiplets and vibrations are left out.", "method": "Plane-wave PAW DFT in VASP 6.6.1, in r²SCAN, RPBE and PBEsol, all on that one structure, with a cutoff of 450 eV, real-space projectors, Gaussian smearing of 0.15 eV, a Γ-centred 3×3 mesh, and the Coulomb kernel cut off across the vacuum. The PAW files are Ti_sv, Si_GW, Mo_sv and Cl_GW. Each energy is the difference of two self-consistent total energies, with and without the hole (ΔSCF). The hole is spherical and has no spin, and the rest of the core is frozen. The runs are spin-polarised, with a free moment. The electron goes to the Fermi level. Our own classical correction, for a charge and its mirror image with the calculated dipole, takes out the repulsion of the hole's periodic images. Where a run lost the species' moment, it was started again with a moment held at first and then freed, and the lower state is used, unless that start failed or strongly magnetised the slab. Charges are Bader's, from critic2, and count the hole's own. They're only a rough guide to a shift, since a hole makes its atom's basin swell, and the border between two atoms of one element moves easily. So a species' gain of Bader electrons overstates what the hole draws from the slab, most of all where its atom is bonded to the surface. A bond here is a distance within about 0.4 Å of the sum of two covalent radii.", "scale": "The calculation gives only differences, so each functional is made to match one measured line of each element, which no shift depends on: Mo 3d5/2 at 227.9 eV from the Fermi level in molybdenum (as given by the X-Ray Data Booklet); Cl 2p3/2 at 207.39 eV in HCl gas (as given by Beach, 1985); Ti 2p3/2 at 453.8 eV from the Fermi level in titanium (as given by the X-Ray Data Booklet); Si 2p3/2 at 107.1 eV in SiH4 gas (our estimate from the 107.3 eV that Ozaki et al., 2016 give for Si 2p, which we take for the doublet's centre).", "known_errors": "Our lab check was on faces of metals, clean and with atoms or small molecules. r²SCAN missed 19 measured shifts of the substrate's own top atoms by 0.07 eV on average, or 20% of their mean size (RPBE by 0.06 eV and PBEsol by 0.06 eV), and by 0.1 at most, and had the right sign in 15 of the 15 of 0.2 eV or more. It missed 34 binding energies by 0.20 eV on average, or 0.05% (RPBE by 0.26 eV and PBEsol by 0.27 eV), and by 0.7 at most. In a change of those from one species or surface to another it missed by 0.29 eV, or 23% of the changes' mean size. That met our own marks. It had no case like this one, with such a species on this sort of substrate, so these values' errors may be larger. A transition metal's own line in a compound is less sure: r²SCAN missed 6 measured shifts of Ti, Cr, Fe and Co between gases by 0.45 eV on average, or 18% (HSE06 by 0.30 eV). The scale of Mo and Ti is set in a metallic crystal, and carries over to other materials less well. On such scales r²SCAN's binding energies of gases were off from measurements by -0.1 to +0.1 eV for Sn, -1.2 to -0.3 eV for Ti, -1.1 to -0.3 eV for Cr, +0.3 to +0.4 eV for Fe and +0.2 to +0.9 eV for Co (at most 0.3%), and no other element was tested. A distance between such a line and another element's has that error too, and shifts between like compounds should be surer. On the molecules by which we chose the PAW files, r²SCAN's shifts differed on average from those of all-electron PySCF, whose whole core relaxes, by 0.17 eV for Mo (3%; 4 molecules; 0.04 eV in the final-state part alone), 0.09 eV for Cl (3%; 7 molecules; 0.03 eV in the final-state part alone), 0.09 eV for Ti (3%; 3 molecules; 0.10 eV in the final-state part alone) and 0.18 eV for Si (7%; 6 molecules; 0.11 eV in the final-state part alone). In tests on Al, Cu or Ru, a line moved by 0.02 eV on average and 0.07 at most with the holes twice as far apart, at the same coverage (6 holes, in PBEsol); by 0.01 eV on average and 0.02 at most with a finer k-mesh (6 holes, in PBEsol); by 0.04 eV on average and 0.14 at most with a cutoff of 600 eV and exact projectors (6 holes, in r²SCAN). At the top of a tall species the holes' distance moved one by 0.11 eV. No thicker slab of a metal was tested. No shift of a surface species from a free molecule was checked against measurements, and such a one also has the error of the face's vacuum level. The lines are for this coverage, and include the field of the species in the other cells. In three PBEsol tests outside metals, a quarter of the coverage moved a line by 0.14 to 0.37 eV, or 14 to 27% of the species' change to the vacuum level. A line also depends on its structure: bonds 0.02 Å shorter moved one molecule's Hf 4f by 0.22 eV.", "substrate": {"about": "Its own lines are of a hole in a supercell of 108 atoms of the bulk crystal, at the slab's calculated lattice. The scales' crystals have lattices of their own, so even a pure metal's line can differ a little from the one that sets its scale.", "binding_energy_eV": {"Ti 2p3/2": {"r²SCAN": 453.35, "RPBE": 453.39, "PBEsol": 453.36}, "Si 2p3/2": {"r²SCAN": 98.97, "RPBE": 99.08, "PBEsol": 99.16}}, "clean_face's_work_function_eV": {"r²SCAN": 3.76, "RPBE": 3.66, "PBEsol": 3.84}, "work_function_with_the_species_in_r²SCAN_eV": 5.13}, "lines": [{"line": "Mo 3d5/2", "atom": "Mo1", "which_is": "Mo in MoCl5, bonded to 5 Cl, and to 2 Si and 2 Ti of the surface", "atoms_like_it_with_itself": 1, "bond_lengths_ang": {"Cl": [2.38, 2.45, 2.45, 2.66, 2.66], "surface Si": [2.5, 2.5], "surface Ti": [3.11, 3.12]}, "height_over_the_clean_face's_outermost_heavy_atom_ang": 2.0, "doubt": "The atom has a moment, so its measured line is split by the hole's spin, and this is only about the mean of those parts.", "binding_energy_eV": {"r²SCAN": 228.2, "RPBE": 228.1, "PBEsol": 228.08}, "shifts": [{"from": "free Mo(CO)6's Mo bonded to 6 C", "eV": {"r²SCAN": -2.89, "RPBE": -2.95, "PBEsol": -2.87}, "initial-state_part_in_r²SCAN_eV": 0.21}], "in_r²SCAN": {"bader_charge_without_and_with_the_hole_e": [1.14, 0.72], "species'_gain_of_bader_electrons_with_the_hole": 1.26, "moment_without_and_with_the_hole_muB": [0.94, 0.0], "correction_for_the_hole's_images_already_included_eV": 0.0}}, {"line": "Cl 2p3/2", "atom": "Cl2", "which_is": "Cl in MoCl5, bonded to Mo, and to Ti of the surface", "atoms_like_it_with_itself": 4, "bond_lengths_ang": {"Mo": [2.66], "surface Ti": [2.59]}, "height_over_the_clean_face's_outermost_heavy_atom_ang": 2.3, "binding_energy_eV": {"r²SCAN": 198.55, "RPBE": 198.56, "PBEsol": 198.64}, "shifts": [{"from": "free HCl's Cl bonded to H", "eV": {"r²SCAN": -5.08, "RPBE": -5.17, "PBEsol": -4.91}, "initial-state_part_in_r²SCAN_eV": -0.91}], "in_r²SCAN": {"bader_charge_without_and_with_the_hole_e": [-0.62, -0.04], "species'_gain_of_bader_electrons_with_the_hole": 0.56, "range_of_the_like_atoms'_initial-state_shifts_from_this_one_eV": [0.0, 0.08], "correction_for_the_hole's_images_already_included_eV": -0.01}}, {"line": "Cl 2p3/2", "atom": "Cl3", "which_is": "Cl in MoCl5, bonded to Mo", "atoms_like_it_with_itself": 1, "bond_lengths_ang": {"Mo": [2.38]}, "height_over_the_clean_face's_outermost_heavy_atom_ang": 4.4, "doubt": "The hole draws much of an electron from the slab, although it lies over 4 Å above the surface. That state may be weak in a spectrum, whose main line would then lie higher.", "binding_energy_eV": {"r²SCAN": 197.06, "RPBE": 197.17, "PBEsol": 197.23}, "shifts": [{"from": "free HCl's Cl bonded to H", "eV": {"r²SCAN": -6.57, "RPBE": -6.56, "PBEsol": -6.32}, "initial-state_part_in_r²SCAN_eV": -2.92}], "in_r²SCAN": {"bader_charge_without_and_with_the_hole_e": [-0.58, 0.02], "species'_gain_of_bader_electrons_with_the_hole": 0.78, "correction_for_the_hole's_images_already_included_eV": -0.1}}, {"line": "Ti 2p3/2", "atom": "Ti4", "which_is": "surface Ti bonded to 8 Si, and to Cl and Mo of the species", "atoms_like_it_with_itself": 2, "bond_lengths_ang": {"Si": "2.58 to 2.83", "species Cl": [2.34], "species Mo": [3.12]}, "height_over_the_clean_face's_outermost_heavy_atom_ang": 0.0, "binding_energy_eV": {"RPBE": 454.02, "PBEsol": 453.99}, "shifts": [{"from": "the substrate's own line", "eV": {"RPBE": 0.63, "PBEsol": 0.63}, "initial-state_part_in_r²SCAN_eV": 0.93}], "in_r²SCAN": {"bader_charge_without_and_with_the_hole_e": [1.36, 0.95], "correction_for_the_hole's_images_already_included_eV": 0.0}}, {"line": "Si 2p3/2", "atom": "Si5", "which_is": "surface Si bonded to Si and 4 Ti, and to Mo of the species", "atoms_like_it_with_itself": 2, "bond_lengths_ang": {"Si": [2.44], "Ti": [2.55, 2.6, 2.72, 2.82], "species Mo": [2.5]}, "height_over_the_clean_face's_outermost_heavy_atom_ang": -0.1, "binding_energy_eV": {"r²SCAN": 99.19, "RPBE": 99.27, "PBEsol": 99.35}, "shifts": [{"from": "the substrate's own line", "eV": {"r²SCAN": 0.21, "RPBE": 0.2, "PBEsol": 0.2}, "initial-state_part_in_r²SCAN_eV": 0.2}], "in_r²SCAN": {"bader_charge_without_and_with_the_hole_e": [-0.36, -0.99], "correction_for_the_hole's_images_already_included_eV": 0.0}}, {"line": "Ti 2p3/2", "atom": "Ti6", "which_is": "surface Ti bonded to 8 Si, and to Cl of the species", "atoms_like_it_with_itself": 2, "bond_lengths_ang": {"Si": "2.60 to 2.85", "species Cl": [2.59]}, "height_over_the_clean_face's_outermost_heavy_atom_ang": 0.1, "binding_energy_eV": {"r²SCAN": null, "RPBE": null, "PBEsol": null}}], "agreement_of_the_functionals": {"shifts_whose_sign_they_agree_on": 5, "shifts_whose_sign_they_disagree_on": 0, "their_mean_span": "0.13 eV, or 4% of the shifts' mean size"}, "clean_face's_top_atoms'_binding_energies_in_r²SCAN_eV": ["Si bonded to 2 Si and 4 Ti, 0.1 Å deep: 99.04", "Ti bonded to 8 Si, 0.1 Å deep: 453.74", "Ti bonded to 10 Si, 2.2 Å deep: 453.35", "Ti bonded to 10 Si, 2.1 Å deep: 453.68", "Si bonded to 2 Si and 5 Ti, 2.2 Å deep: 99.11"], "structure": {"about": "In Å, with z along the outward normal. The atoms with lines are numbered, and the rest of the species and the slab's nearest atoms follow.", "cell_ang": [[12.547, 0.0, 0.0], [-1.763, 12.492, 0.0], [0.0, 0.0, 21.0]], "atoms": ["Mo1 0.00 0.00 0.00", "Cl2 2.55 -0.71 0.21", "Cl3 0.00 0.00 2.38", "Ti4 0.45 2.32 -2.03", "Si5 1.32 -0.13 -2.13", "Ti6 3.96 -0.77 -1.96", "Cl 0.54 2.37 0.31", "Cl -2.55 0.72 0.21", "Cl -0.53 -2.38 0.31", "Ti -0.45 -2.32 -2.03", "Si 0.90 1.05 -4.23", "Si -1.32 0.13 -2.13", "Ti 1.79 -1.57 -4.18", "Ti -3.95 0.77 -1.96", "Si -0.01 3.66 -4.20", "Si 3.21 1.72 -2.19", "Si 4.86 -3.23 -2.12", "Si 3.57 0.51 -4.24", "Si 4.49 -2.05 -4.22", "Si 5.85 1.20 -2.04", "Si 6.70 -1.20 -2.04", "Si -0.42 4.98 -2.09", "Si 2.14 4.56 -2.16", "Si -2.28 3.06 -2.19", "Si 2.28 -3.06 -2.19", "Ti -1.78 1.57 -4.18", "Si -0.90 -1.05 -4.23", "Ti 2.72 3.13 -4.22", "Ti 6.28 0.00 -4.26", "Si -3.21 -1.72 -2.19"]}, "run_times": ["the ground state of a slab in VASP, in PBEsol and then RPBE and then r²SCAN (102 atoms): 3,478 s on 32 vCPUs (AMD EPYC).", "a core hole of a slab in VASP, in PBEsol and then RPBE and then r²SCAN, 6 runs (102 atoms): 3,108 to 9,659 s each on 32 vCPUs (AMD EPYC, Intel Xeon).", "a core hole of a slab in VASP, in r²SCAN and then RPBE and then PBEsol (102 atoms): 2,676 s on 32 vCPUs (AMD EPYC)."]}